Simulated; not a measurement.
{"formula": "Y3Ag2Al7", "space_group": "R-3m", "property": "surface energy and work function", "of": {"face": "(0 0 0 1)", "terminations": ["YAg2, with 3 Al at 2.19 Å beneath it as cut", "3 Al, with Y at 1.55 Å beneath it as cut"]}, "method": {"name": "r²SCAN on a slab", "program": "dft", "known_error": "In our r²SCAN tests, work functions were 0.2 eV too low on average and up to 0.7 (37 faces of 16 crystals), and five elements' mean surface energies within 21% of measurement; compounds' are untested."}, "notes": ["The surface stress is rough: in our test on one face of a metal, it went from 0.8 to 1.9 N/m with the mesh and the thickness.", "The cut breaks 22.6 Ag–Al (2.68 to 2.73 Å), 22.6 Y–Al (3.53 Å) and 3.8 Y–Y (3.73 Å) bonds per nm², for the two new faces together.", "The slab's two sides differ, so its energy and stress are their means, and any pair of numbers is in the order of the terminations.", "The slab is bare and stoichiometric. A learned potential (PET-OMat) chose its cut and starting positions, from which r²SCAN relaxed it, with its middle held. A reconstruction may have been missed, and no other thickness was tried."], "values": {"mean_surface_energy_J_per_m2": 1.25, "work_function_eV": [4.11, 4.41], "mean_tensile_surface_stress_averaged_over_directions_N_per_m": 1.5, "outer_atoms_move_out_from_slab_middle_A": [{"Ag": 0.06, "Y": -0.26}, {"Al": 0.01}]}, "structure": {"cell": {"a": 5.536, "c": 26.249}, "sites": [["Y", "3a", 0, 0, 0], ["Y", "6c", 0, 0, 0.1423], ["Ag", "6c", 0, 0, 0.3356], ["Al", "3b", 0, 0, 0.5], ["Al", "18h", 0.1631, 0.8369, 0.2501]], "relaxed_in": "r²SCAN", "starting_structure": "a calculated one from the Materials Cloud three-dimensional crystals database, as copied in the data set Massive Atomic Diversity", "slab": {"atoms": 24, "thickness_A": 17.5, "surface_cell": {"a": 5.54, "b": 5.54, "gamma": 120.0}}}, "ground_state": {"method": "r²SCAN", "program": "dft", "energy_above_hull_meV_per_atom": 0, "magnetic_order": "none"}, "run_times": {"this_property": ["The learned potential PET-OMat, first guess at the structure, which DFT may not use (12 atoms): 9 s on 4 vCPUs (AMD EPYC).", "The learned potential PET-OMat, screening and relaxations of candidate slabs, 3 runs (at most 112 atoms): from 41 s (1 face) to 3.5 min (12 faces) on 16 vCPUs, summing to 5.2 min.", "r²SCAN relaxation in a fixed cell, 4 runs (cell with vacuum): from 18 s (24 atoms, 49 k-points, 4 steps) to 93 s (72 atoms, 16 k-points, 5 steps) on 16 vCPUs (AMD EPYC), summing to 3.8 min.", "r²SCAN single point, 8 runs: from 16 s (12 atoms, 800 k-points) to 1.7 min (36 atoms, 60 k-points, cell with vacuum) on 16 vCPUs (AMD EPYC), summing to 6.3 min.", "Together these used 4.1 vCPU-hours.", "These runs were for 4 cuts of its faces together."]}}